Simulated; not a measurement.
{"formula": "CuAl3As2Se2", "space_group": "P-4m2", "property": "band gap under pressure", "method": {"name": "r²SCAN, from cells of slightly less and more volume with the shape and atoms relaxed, at 0 K", "program": "dft", "known_error": "In our tests of r²SCAN on nine mostly stiff crystals without moments, the gap's dE/d ln V was on average 1.0 eV from the measured one and its dE/dP 7 meV per GPa, though a soft crystal's error per GPa can be many times that."}, "notes": ["The remaining notes are on the crystal's structure and ground state.", "r²SCAN puts Cu's and Ag's filled d levels too high, so such a compound's gap is typically 0.6 to 1.1 eV too narrow, and can close."], "caution": "Some of these results are doubtful; see the notes after them.", "values": {"gap_slope_with_pressure_meV_per_GPa": null, "gap_slope_with_log_volume_eV": null, "least_direct_gap_slope_with_log_volume_eV": null, "hydrostatic_bulk_modulus_GPa": 73.9}, "structure": {"cell": {"a": 3.973, "c": 11.272}, "sites": [["Cu", "1a", 0, 0, 0], ["Al", "1d", 0, 0, 0.5], ["Al", "2f", 0.5, 0.5, 0.247], ["As", "2g", 0, 0.5, 0.3728], ["Se", "2g", 0, 0.5, 0.8779]], "relaxed_in": "r²SCAN", "starting_structure": "a calculated one, made by putting other elements into a structure from the Materials Project or the Crystallography Open Database and relaxing it with the learned potential PET-OMat"}, "ground_state": {"method": "r²SCAN", "program": "dft", "energy_above_hull_meV_per_atom": 10, "band_gap_eV": 1.39, "magnetic_order": "none"}, "notes_on_the_results": {"notes": ["With 2% less and more volume (steps of 0.02 in ln V), and the shape and atoms relaxed, the pressure changes by +1.54 and −1.41 GPa, which is a bulk modulus of 73.9 GPa. Each 1% of volume changes a by 0.32% and c by 0.35%.", "The r²SCAN gap changes by −10 meV when squeezed and by −69 meV when stretched. Those make no single slope. The squeezed side alone gives a dE/d ln V of 0.51 eV and the stretched side −3.45, and neither counts as a result.", "The least direct gap changes by −10 meV when squeezed and by −69 meV when stretched. Those make no single slope. The squeezed side alone gives a dE/d ln V of 0.51 eV and the stretched side −3.45, and neither counts as a result."]}, "run_times": {"this_property": ["r²SCAN relaxation in a fixed cell, 5 runs (8 atoms, 200 k-points): from 18 s (1 step) to 34 s (3 steps) on 4 vCPUs (AMD EPYC), summing to 2.2 min.", "r²SCAN single point with band energies, 3 runs (8 atoms, 50 k-points): from 6 s to 7 s (both of those: bands at 30 k-points) on 4 vCPUs (AMD EPYC), summing to 20 s.", "Together these used 10 vCPU-minutes."]}}